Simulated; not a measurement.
{"formula": "Ba8Bi4O17", "space_group": "I4mm", "property": "Bader charges", "method": {"name": "r²SCAN, with Bader's analysis of the density", "program": "our DFT code", "known_error": "In our tests on over 100 crystals, our DFT code's and VASP's mean charges of an element differed by 0.01 e in the median, and by about 0.3 e at most, in perchlorates, where our DFT code's match a calculation with all the electrons."}, "notes": ["Sites are numbered by element in the order of the structure's list, and are given only where an element's atoms differ by 0.05 e or more.", "A Bader charge is not an oxidation state: in a salt it's usually smaller, and in an alloy it also counts how the atoms share the space.", "Our own script averages the atoms' charges, and gives any maximum of the density on a bond between two like atoms of a non-metal or metalloid to those atoms.", "The values leave out spin–orbit coupling.", "The remaining notes are on the crystal's structure and ground state.", "The gap in r²SCAN is typically 20 to 30% too narrow, by our tests."], "structure": {"cell": {"a": 6.312, "c": 26.973}, "sites": [["Ba", "2a", 0, 0, 0], ["Ba", "2a", 0, 0, 0.3457], ["Ba", "4b", 0, 0.5, 0.0839], ["Ba", "4b", 0, 0.5, 0.2405], ["Ba", "4b", 0, 0.5, 0.4287], ["Bi", "2a", 0, 0, 0.1732], ["Bi", "2a", 0, 0, 0.5128], ["Bi", "2a", 0, 0, 0.6718], ["Bi", "2a", 0, 0, 0.8487], ["O", "2a", 0, 0, 0.0978], ["O", "2a", 0, 0, 0.2511], ["O", "2a", 0, 0, 0.4376], ["O", "2a", 0, 0, 0.5955], ["O", "2a", 0, 0, 0.7727], ["O", "8c", 0.2204, 0.2204, 0.8728], ["O", "8c", 0.2323, 0.2323, 0.5187], ["O", "8c", 0.2417, 0.2417, 0.1789]], "relaxed_in": "r²SCAN", "starting_structure": "a calculated one from the Materials Project"}, "values": {"mean_charges_e": {"Ba": 1.58, "Bi": 2.35, "O": -1.29}, "charges_of_unlike_sites_e": {"Ba1": 1.51, "Ba2": 1.56, "Ba3": 1.61, "Ba4": 1.59, "Ba5": 1.57, "Bi1": 2.48, "Bi2": 2.58, "Bi3": 1.95, "Bi4": 2.38, "O1": -1.23, "O2": -1.29, "O3": -1.28, "O4": -1.3, "O5": -1.26, "O6": -1.28, "O7": -1.31, "O8": -1.31}, "mean_basin_volumes_Å3": {"Ba": 25.5, "Bi": 14.4, "O": 16.2}}, "ground_state": {"method": "r²SCAN", "program": "our DFT code", "energy_above_hull_meV_per_atom": 45, "magnetic_order": "none"}, "notes_on_the_results": {"notes": ["The remaining notes are on the crystal's structure and ground state.", "Another structure of this formula, one from the Materials Project in space group Cm, lies 35 meV per atom below the crystal."]}, "run_times": {"this_property": ["Our DFT code, r²SCAN single point with Bader charges (29 atoms, 72 k-points): 53 s on 4 vCPUs (AMD EPYC)."]}}